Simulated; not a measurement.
{"formula": "NbFeGe", "space_group": "P4/nmm", "property": "Bader charges", "method": {"name": "r²SCAN, with Bader's analysis of the density", "program": "our DFT code", "known_error": "In our tests on over 100 crystals, our DFT code's and VASP's mean charges of an element differed by 0.01 e in the median, and by about 0.3 e at most, in perchlorates, where our DFT code's match a calculation with all the electrons."}, "notes": ["A Bader charge is not an oxidation state: in a salt it's usually smaller, and in an alloy it also counts how the atoms share the space.", "Our own script averages the atoms' charges, and gives any maximum of the density on a bond between two like atoms of a non-metal or metalloid to those atoms.", "Electrons between the atoms, as in an electride, count as an atom's unless the density has a maximum there.", "The remaining notes are on the crystal's structure and ground state.", "r²SCAN can give a metal moments that are too large, or that the real one lacks, and can choose the wrong order."], "values": {"mean_charges_e": {"Nb": 0.93, "Fe": 0.16, "Ge": -1.09}, "mean_basin_volumes_Å3": {"Nb": 15.4, "Fe": 11.9, "Ge": 17.4}}, "structure": {"origin_choice": 2, "cell": {"a": 3.586, "c": 6.947}, "sites": [["Nb", "2c", 0.25, 0.25, 0.3661], ["Fe", "2a", 0.75, 0.25, 0], ["Ge", "2c", 0.25, 0.25, 0.7516]], "relaxed_in": "r²SCAN", "starting_structure": "a calculated one from the Alexandria database"}, "ground_state": {"method": "r²SCAN", "program": "our DFT code", "energy_above_hull_meV_per_atom": 0, "magnetic_order": "antiferromagnetic"}, "run_times": {"this_property": ["Our DFT code, r²SCAN single point with Bader charges (12 atoms, 484 k-points, spin-polarised): 10 s on 16 vCPUs (AMD EPYC)."]}}